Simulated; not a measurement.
{"kind": "the pinning of a ferroelectric domain wall by a point defect", "material": "HfO₂", "phase": "the polar orthorhombic phase (Pca2₁), with its long axis a, its polar and spacer layers of oxygen stacked along b, and its polar axis c. Its non-polar parent is taken as the cubic fluorite", "condition": "a bulk crystal strained across its polar axis, by +1% in both directions, with c relaxed, as in a film", "wall": "180° wall on (010), with the tetragonal pattern reversed and the polar layers in register, which is locally Pbca", "domains": "B is A under the operation (a,b,−c) about a cation's site of the cubic fluorite. The tetragonal pattern is the oxygen columns' alternating shift along a.", "route": "As the wall moves, the threefold oxygens pass through the cations' plane, into the next tetrahedron along c. A layer that is half switched shears towards the monoclinic phase, and isn't counted as a form of this wall.", "defect": "a vacancy of O, neutral", "site": "at (0.25, 0.75, 0.25) of the non-polar parent's cell. The oxygen's site has 3 cation neighbours in A and 3 in B", "method": "Plane-wave PAW DFT at 0 K, with no applied field and no zero-point energy, in our DFT code, whose builds are named with the runs below. The main method is r²SCAN+rVV10, on whose forces the structures were relaxed. The periodic cell has 168 sites and two walls, and is 35 Å long. Its vectors are held at the clean cell's, midway through a step. The defect repeats every 7.3 Å along the wall, one to 53 Å², and every energy is for that area. One wall was put at 4 places, 5.1 Å apart. At each, the defect began on its own site, wherever the switching had carried that, and its diffusion wasn't searched. Deep in a domain the defect lies 12.7 Å or more from either wall. Each time DFT relaxed it, the learned potential PET-MAD then relaxed 11 shaken copies, and DFT tried the lowest other forms that it found, and those from the wall's other places, if any. PET-MAD also relaxed up to 22 starts each time with one nearby oxygen moved by about 1 Å. DFT tried up to three low forms from those, and any like forms from the other places, short of a hop, which lowered none of the structures. Switching carries the defect along, and a wall that leaves it behind wasn't calculated. A wall's stated distance leaves out any slide or lean of under a fifth of a step. At its lowest place, the host's moves and any empty site count from a clean cell whose wall lies only about there, which can shift them by 0.1 Å or more. A climbing elastic band joins each place to the next. It began on the clean wall's path, and on another too where PET-MAD found a lower one from other orders of the moving rows. The values in r²SCAN, PBEsol, LDA and HSE06 are single points on the main method's structures, stretched to each one's own lattice, which tend to agree better than separate relaxations would. Our DFT code's energies are on a shifted 2×2×1 k-mesh, at a cutoff of 540 eV (510 in HSE06). Its search for lower electronic states was on for each of those points. They began as closed shells, and all of the main method's were also tested with spin.", "numerical_checks": "For 55 cases in AlN, GaN and ZnO, a cell of 1.5 or 2 times the area, with longer columns, changed 54 bindings by 0.012 eV on average (7% of their mean size, and 0.15 eV at most, though some under 0.04 eV rose by half or more), and one by 0.22 eV, or 46% (GaN's N vacancy with a charge of +3, which took another form in the wider cell). But the barrier through the defect, less the clean wall's, fell in 46 of the 47 that have one, on average by about 100% of its mean size, and in nine enough to change its sign. For three defects in PbTiO₃, at 2.25 times the area, those two changes were 27% and 87%. For six at HfO₂'s Pbca wall, at twice the area, they were 7% and 104%, and for a charged vacancy the second changed sign. At another of HfO₂'s (010) walls three bindings fell by 8 to 38%, most for a charged vacancy that had held the wall partway through a step. So barriers, and such bindings, hold only for the cell that is named. Other walls of fluorites, and the niobates, hadn't been compared so. In 16 cases VASP's bindings on the same structures differed by 4% on average. Three times as many shaken copies changed none of 15 defects in AlN, HfO₂ and PbTiO₃ by over 1 meV, but shakes can miss a lower form altogether. Only fluorites can have had such starts, and the method says if they did. ", "series": ["The 180° wall on (010), with the tetragonal pattern reversed and the polar layers in register, which is locally Pbca, moving so that the threefold oxygens pass through the cations' plane, into the next tetrahedron along c, in HfO₂, a bulk crystal strained across its polar axis, by +1% in both directions, with c relaxed, as in a film, with a defect at (0.25, 0.75, 0.25) of the non-polar parent's cell, in a supercell of 168 sites, changing the defect", "The 180° wall on (010), with the tetragonal pattern reversed and the polar layers in register, which is locally Pbca, moving so that the threefold oxygens pass through the cations' plane, into the next tetrahedron along c, in HfO₂, with a vacancy of O, neutral, at (0.25, 0.75, 0.25) of the non-polar parent's cell, changing the biaxial strain"], "lab_check": "No measured wall energy, barrier or binding energy was found for HfO₂ or ZrO₂, so these values are unchecked. Of the first twelve 180° walls calculated in Hf₀.₅Zr₀.₅O₂, the main method's lowest is the one that is locally Pbca, which is the one that has been imaged (PMC8814215). That is a weak test, since earlier calculations agree. A preprint's line scans find more La at two of HfO₂'s walls than in the domains (arXiv:2603.15041), and our mark, set beforehand, was that La paired with a vacancy binds by over 0.05 eV at more than half of the walls. It does so at four of the six that were calculated, one of them by only 0.07 eV, and the other two give no binding, since the vacancy hops. That too is weak, as it tests only a sign, and our rule for telling a hop was settled after those runs.", "frame": "The wall lies in the xy plane, with the domain A above it and B below, and a step moves it upwards, so that B grows. From the non-polar parent, A's cations are shifted against its anions towards +x, and B's towards −x, and at a 90° wall both towards +z as well. A row is a line of atoms along x.", "meanings": "The binding energy is how far the lowest of the wall's places lies below the defect deep in the domain that it prefers. It's about zero or negative for a defect that repels the wall. It's counted from the named site, and another may be far lower even in a domain. The highest climb is the largest rise from any place to a later one as the wall passes, where steps beyond those calculated are taken to have the clean barrier.", "binding_energy_eV": {"r²SCAN+rVV10": 0.011, "r²SCAN": 0.01, "PBEsol": 0.013, "LDA": 0.015, "HSE06": 0.008}, "energy_deep_in_B_less_that_deep_in_A_eV": {"r²SCAN+rVV10": 0.0, "r²SCAN": 0.0, "PBEsol": 0.0, "LDA": -0.001, "HSE06": 0.0}, "clean_wall's_barrier_eV": {"r²SCAN+rVV10": 0.86, "r²SCAN": 0.898, "PBEsol": 0.836, "LDA": 0.855, "HSE06": 0.973}, "barrier_of_the_step_through_the_defect_upwards_and_downwards_eV": {"r²SCAN+rVV10": [0.822, 0.772], "r²SCAN": [0.863, 0.817], "PBEsol": [0.8, 0.753], "LDA": [0.808, 0.756], "HSE06": [0.934, 0.894]}, "highest_climb_to_pass_the_defect_upwards_and_downwards_eV": {"r²SCAN+rVV10": [0.91, 0.899], "r²SCAN": [0.944, 0.933], "PBEsol": [0.878, 0.865], "LDA": [0.901, 0.886], "HSE06": [1.012, 1.003]}, "agreement": "Every method puts the defect's binding energy to the wall within 0.02 of zero. The methods agree on the sign of the barrier of the step through the defect, as the mean of its two directions, less the clean wall's, and span 19% of the largest value. The methods agree on the sign of the highest climb to pass the defect, in the harder direction, less the clean wall's barrier, and span 22% of the largest value.", "as_the_wall_passes": {"states": ["defect deep in A", "wall 7.6 Å below the defect", "top of band 1", "wall 2.5 Å below the defect", "top of band 2", "wall 2.5 Å above the defect", "top of band 3", "wall 7.6 Å above the defect", "defect deep in B"], "energies_eV": {"r²SCAN+rVV10": [0.0, 0.001, 0.863, -0.011, 0.811, 0.039, 0.899, 0.001, 0.0], "r²SCAN": [0.0, 0.001, 0.902, -0.01, 0.853, 0.036, 0.934, 0.001, 0.0], "PBEsol": [0.0, 0.001, 0.844, -0.013, 0.787, 0.034, 0.865, 0.0, 0.0], "LDA": [0.0, 0.0, 0.863, -0.016, 0.792, 0.036, 0.885, 0.0, -0.001], "HSE06": [0.0, 0.001, 0.976, -0.008, 0.925, 0.031, 1.004, 0.001, 0.0]}}, "in_r²SCAN+rVV10": {"clean_wall_energy_mJ_per_m2": -17, "single_domain": {"lattice_Å": {"a": 5.284, "b": 5.068, "c": 5.013}, "tensile_stress_GPa": {"a": 4.7, "b": 4.8, "c": 0.0}, "change_of_polarisation_as_the_wall_passes_by_Berry_phases_µC_per_cm2": 138.1}, "deep_in_A": {"a vacancy of O": {"distances_of_the_nearest_counter_ions_from_the_empty_site_Å": [2.02, 2.14, 2.15, 3.23]}, "furthest_move_of_a_host_atom": "O, by 0.07 Å"}, "deep_in_B": {"a vacancy of O": {"distances_of_the_nearest_counter_ions_from_the_empty_site_Å": [2.02, 2.14, 2.15, 3.23]}, "furthest_move_of_a_host_atom": "O, by 0.07 Å"}, "at_the_lowest_of_the_wall's_places": {"a vacancy of O": {"distances_of_the_nearest_counter_ions_from_the_empty_site_Å": [2.03, 2.14, 2.15, 3.3]}, "furthest_move_of_a_host_atom": "O, by 0.07 Å"}}, "from_the_last_filled_level_to_the_first_empty_one_on_the_k-mesh_deep_in_A_deep_in_B_and_at_the_lowest_place_eV": {"r²SCAN+rVV10": [1.85, 1.84, 1.82], "HSE06": [2.45, 2.45, 2.42], "with_the_walls_and_no_defect": {"r²SCAN+rVV10": 5.08, "HSE06": 6.22}}, "structure_in_r²SCAN+rVV10": {"about": "The atoms within 3.9 Å of the defect at the lowest of the wall's places, in Å from it.", "atoms": ["Hf -0.646 0.855 -1.722", "Hf -0.672 -1.791 0.965", "Hf 1.858 0.501 0.969", "O 0.603 -0.735 2.278", "O 0.016 2.597 -0.740", "O -0.005 -2.617 -0.760", "O 0.604 1.905 1.948", "O 0.633 -0.569 -2.664", "O 2.518 -1.281 0.010", "O -2.510 -1.299 0.002", "O 2.510 1.349 -0.773", "O -2.506 1.361 -0.771", "O -1.905 -0.560 2.368", "Hf 1.852 -2.122 -1.718", "Hf -3.133 0.499 0.970", "O -1.868 -0.701 -2.681", "O -1.903 2.097 1.956", "Hf -0.654 0.855 3.317", "Hf -0.646 3.499 0.982", "O 0.609 1.946 -3.117"]}, "run_times": ["r²SCAN+rVV10 relaxation of the unit cell in our DFT code, with starts or steps proposed by the learned potential PET-MAD, and its Berry phases, 2 runs (12 atoms): 72 to 73 s each on 8 vCPUs (AMD EPYC).", "r²SCAN+rVV10 relaxations and elastic bands of a clean wall in our DFT code, with starts or steps proposed by the learned potential PET-MAD and a rough term for long-range fields (84 atoms): 1,926 s on 16 vCPUs (AMD EPYC).", "r²SCAN+rVV10 single points in our DFT code, with a search for lower electronic states, 3 runs (84 to 168 atoms): 652 to 7,643 s each on 16 vCPUs (AMD EPYC, Intel Xeon).", "r²SCAN+rVV10 relaxations and elastic bands of the clean wall in the defect's cell, in our DFT code, with starts or steps proposed by the learned potential PET-MAD (168 atoms): 4,374 s on 16 vCPUs (Intel Xeon).", "r²SCAN+rVV10 relaxations of the defect with the wall at one place, in our DFT code, with starts or steps proposed by the learned potential PET-MAD, 6 runs (167 atoms): 200 to 433 s each on 16 vCPUs (AMD EPYC, Intel Xeon).", "r²SCAN+rVV10 relaxations in our DFT code, where the defect's forms at the wall's places differed, from each other's: 6 s on 16 vCPUs (AMD EPYC).", "a search by the learned potential PET-MAD for forms of the defect with one anion moved far, and r²SCAN+rVV10 relaxations in our DFT code of any low ones, 6 runs: 233 to 623 s each on 16 vCPUs (AMD EPYC, Intel Xeon).", "r²SCAN+rVV10 elastic bands of one step of the wall, in our DFT code, with starts or steps proposed by the learned potential PET-MAD, 3 runs (167 atoms): 1,161 to 3,680 s each on 16 vCPUs (AMD EPYC, Intel Xeon).", "r²SCAN relaxation of the unit cell in our DFT code, with starts or steps proposed by the learned potential PET-MAD, and its Berry phases, 2 runs (12 atoms): 61 to 86 s each on 8 vCPUs (AMD EPYC).", "r²SCAN single points in our DFT code, with a search for lower electronic states, 2 runs (167 to 168 atoms): 1,174 to 2,375 s each on 16 vCPUs (Intel Xeon).", "PBEsol relaxation of the unit cell in our DFT code, with starts or steps proposed by the learned potential PET-MAD, and its Berry phases, 2 runs (12 atoms): 63 to 69 s each on 8 vCPUs (AMD EPYC).", "PBEsol single points in our DFT code, with a search for lower electronic states, 2 runs (167 to 168 atoms): 257 to 882 s each on 16 vCPUs (Intel Xeon).", "LDA relaxation of the unit cell in our DFT code, with starts or steps proposed by the learned potential PET-MAD, and its Berry phases, 2 runs (12 atoms): 55 to 124 s each on 8 vCPUs (AMD EPYC).", "LDA single points in our DFT code, with a search for lower electronic states, 2 runs (167 to 168 atoms): 244 to 421 s each on 16 vCPUs (AMD EPYC).", "HSE06 relaxation of the unit cell in our DFT code, with starts or steps proposed by the learned potential PET-MAD, 2 runs (12 atoms): 63 to 126 s each on 8 vCPUs (AMD EPYC).", "HSE06 single points in our DFT code, with a search for lower electronic states, 2 runs (167 to 168 atoms): 9,903 to 16,801 s each on 16 vCPUs (Intel Xeon)."]}